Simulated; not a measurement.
{"formula": "Nd3Cu3Sb4", "space_group": "I-43d", "property": "Mössbauer parameters", "of": {"nucleus": "121Sb"}, "method": {"name": "r²SCAN", "program": "our DFT code", "known_error": "In our tests its isomer shifts missed 16 measured ones by 0.5 mm/s on average, and its quadrupole couplings missed 83 measured ones of various elements, three of them Sb's, by 10% in the median."}, "notes": ["The parameters are for atoms at rest. Velocities are for the γ ray of 37.13 keV. The coupling is eQVzz, for the ground level's tabulated quadrupole moment Q of −543 mb (Stone, IAEA, INDC(NDS)-0833, 2021).", "The isomer shift is against InSb, from the density at the nucleus by a straight line that is fitted to the measured shifts of 16 sites. In our tests that line put InSb itself at +0.47 mm/s, and not at zero. How well it ranks similar crystals hasn't been tested. Any hyperfine field from the 4f moments of Nd is left out.", "Spin–orbit coupling is left out, which can move the gradients at and beside Sb. In our tests it moved some heavy elements' by next to nothing, and Bi's in Bi₂Se₃ by over half.", "The remaining notes are on the crystal's structure and ground state.", "Nd is calculated as trivalent, with its 4f electrons held in the core, so their moment and levels are left out. Its PAW file is pslibrary's, regenerated with an added f projector that was set by agreement with VASP.", "The ground state's values with spin–orbit coupling are our DFT code's without it, plus the changes that VASP finds in r²SCAN, since our DFT code can't add it with our PAW files that hold 4f electrons in the core."], "caution": "The crystal's structure or ground state is in some doubt; see the notes after the results.", "structure": {"cell": {"a": 9.748}, "sites": [["Nd", "12a", 0.375, 0, 0.25], ["Cu", "12b", 0.875, 0, 0.25], ["Sb", "16c", 0.0784, 0.0784, 0.0784]], "relaxed_in": "r²SCAN", "starting_structure": "a calculated one from the Materials Project"}, "values": {"sites": {"Sb": {"isomer_shift_mm_per_s": 1.07, "quadrupole_coupling_mm_per_s": 7.77, "Vzz_1e21_V_per_m2": -17.7, "asymmetry": 0, "Vzz_axis": "along ⟨111⟩"}}}, "ground_state": {"method": "r²SCAN", "program": "our DFT code", "energy_above_hull_meV_per_atom": 0, "magnetic_order_without_4f_moments": "none"}, "notes_on_the_results": {"notes": ["By Löwdin's projections, Sb's valence shell holds 1.60 s and 3.86 p electrons, of which the p orbital along the axis of Vzz holds 1.37 electrons, and the two across it 1.25 each on average. These counts move charge from anions to cations, so they compare only between sites with like neighbours, and to about 0.03 electron. In our tests an imbalance of under 0.2 electron followed the gradient poorly. In a few test crystals an s electron was worth about −19 mm/s of shift, and a p electron +1.", "The remaining notes are on the crystal's structure and ground state.", "The ground state's band edges weren't searched for again with spin–orbit coupling, so its gap with that may be too wide.", "Without spin–orbit coupling, a narrow gap in r²SCAN of a compound of Sb, Te, Hg or Tl can be too wide as well as too narrow."]}, "run_times": {"this_property": ["Our DFT code, r²SCAN single point with electric field gradients (20 atoms, 5×5×5 k-mesh): 44 s on 4 vCPUs (AMD EPYC).", "Our DFT code, r²SCAN single point (20 atoms, 5×5×5 k-mesh): 64 s on 4 vCPUs (AMD EPYC).", "Together these used 7.2 vCPU-minutes."]}}